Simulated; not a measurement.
{"formula": "KBr", "space_group": "Fm-3m", "property": "relaxed structure and ground state", "method": {"name": "vdW-DF-cx", "program": "VASP 6.6.1", "in_general": "The crystal is relaxed with density functional theory in VASP, a plane-wave PAW code, using vdW-DF-cx, a nonlocal van der Waals functional, with spin. DFT starts from a learned potential's guess (PET-MAD or PET-OMat) where that lies near the starting structure, and from the starting structure too where the guess goes far. A few collinear magnetic orders are tried wherever a moment survives, and the relaxation keeps the starting symmetry unless such an order lowers it. All this is at 0 K, for perfectly ordered crystals, without zero-point energy, spin–orbit coupling or a Hubbard U. VASP gives the energies, forces and stresses, and our own optimiser moves the atoms and the cell, with the stress corrected for the finite cutoff."}, "values": {"volume_Å3_per_atom": 35.95, "density_g_per_cm3": 2.75, "formation_energy_eV_per_atom": -1.798, "band_gap_eV": 4.5, "least_direct_gap_eV": 4.5, "magnetic_order": "none"}, "structure": {"cell": {"a": 6.601}, "sites": [["K", "4a", 0, 0, 0], ["Br", "4b", 0.5, 0.5, 0.5]], "relaxed_in": "vdW-DF-cx", "starting_structure": "a measured one from the Crystallography Open Database", "before_relaxation": {"space_group": "Fm-3m", "cell": {"a": 6.585}, "sites": [["K", "4a", 0, 0, 0], ["Br", "4b", 0.5, 0.5, 0.5]]}}, "measured": ["Measured at an unlisted temperature: a = 6.600 Å (Wyckoff, Crystal Structures, volume 1, 1963; COD 9008650). The relaxed volume is 0.1% larger.", "The calculation began from the structure of COD 9009734 (the Crystallography Open Database).", "That cell is probably in kX units, and so 0.2% too short, which makes its volume 0.6% too small."], "notes_on_the_results": {"notes": ["Relaxed KBr: space group Fm-3m, 2 atoms in the primitive cell, 35.95 Å³ per atom, 2.75 g/cm³", "Neighbours: K has 6 Br at 3.30 Å [KBr₆ octahedron]. Br has 6 K at 3.30 Å.", "Formation energy: −1.798 eV per atom, from bcc K (space group Im-3m) and solid Br₂ (space group Cmce).", "Magnetism: no moments survive from a start with parallel spins.", "Band gap (vdW-DF-cx): 4.50 eV, direct, at Γ."]}, "run_times": {"this_calculation": ["VASP, vdW-DF-cx single point (2 atoms, 4×4×4 k-mesh, spin-polarised, light settings): 12 s on 16 vCPUs (AMD EPYC).", "The learned potential PET-OMat, finite-difference Hessian to precondition DFT's relaxation, 2 runs (2 atoms): 9 to 10 s each on 4 vCPUs (AMD EPYC).", "VASP, vdW-DF-cx relaxation, 2 runs (2 atoms, 3 steps): 37 s (4×4×4 k-mesh) and 47 s (7×7×7 k-mesh) on 16 vCPUs (AMD EPYC).", "VASP, vdW-DF-cx single point with band energies (2 atoms, 5×5×5 k-mesh, bands at 49 k-points): 23 s on 16 vCPUs (AMD EPYC).", "Together these used 33 vCPU-minutes."]}}